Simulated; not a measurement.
{"formula": "Ce3N4", "space_group": "R-3m", "property": "band gap", "method": {"name": "HSE06, without phonons or spin–orbit coupling, but for the values that name the coupling", "program": "dft", "known_error": "In our three tests on gaps that end in an empty f level, HSE06 without spin–orbit coupling lay 0 to 1.1 eV above the measured optical gap."}, "notes": ["HSE06's band edges were sought on its k-mesh, at points where the ground state's bands lie at or near their edges, and where its own levels pointed to a narrower gap. So a place that symmetry doesn't fix is usually taken from those bands, and is only rough.", "Coordinates of k are in the reciprocal axes of the conventional cell."], "structure": {"cell": {"a": 3.749, "c": 26.481}, "sites": [["Ce", "3a", 0, 0, 0], ["Ce", "6c", 0, 0, 0.2225], ["N", "6c", 0, 0, 0.1319], ["N", "6c", 0, 0, 0.3772]], "relaxed_in": "r²SCAN", "starting_structure": "a calculated one, made by putting other elements into a structure from the Materials Project or the Crystallography Open Database and relaxing it with the learned potential PET-OMat"}, "values": {"band_gap_eV": 2.07, "gap_type": "indirect", "valence_top_at": "near k = (0.33, 0.33, 0)", "conduction_bottom_at": "zone-boundary point k = (0, 0.5, 1)", "least_direct_gap_eV": 2.29, "least_direct_gap_at": "near k = (0.33, 0.33, 0)", "band_gap_with_spin_orbit_eV": 2.01}, "ground_state": {"method": "r²SCAN", "program": "dft", "energy_above_hull_meV_per_atom": 0, "band_gap_eV": 1.1, "magnetic_order": "none"}, "notes_on_the_results": {"notes": ["The gap with spin–orbit coupling is HSE06's, less the 0.06 eV that the coupling takes from the gap in r²SCAN on this structure."]}, "run_times": {"this_property": ["HSE06 single point with band energies (7 atoms, 147 k-points, bands at 5 k-points): 65 s on 16 vCPUs (AMD EPYC).", "r²SCAN+SOC single point with band energies (7 atoms, 100 k-points, with a search for the band edges over many further k-points): 10 s on 16 vCPUs (AMD EPYC).", "Together these used 20 vCPU-minutes.", "Of these, the runs added for a study of the band edges with spin–orbit coupling (methods run: r²SCAN+SOC) used 2.7 vCPU-minutes.", "A calculation may also rest on runs that weren't added for it."]}}